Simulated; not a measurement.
{"formula": "Ba2PtTiO6", "space_group": "Fm-3m", "property": "effective masses", "method": {"name": "r²SCAN without spin–orbit coupling or phonons, as the bare bands' conductivity masses, averaged over each edge's carriers at 300 K", "program": "The DFT code and BoltzTraP2 26.3.1"}, "notes": ["The distance to the next band is the least at one k-point, among the states within 0.1 eV of the edge.", "Spin–orbit coupling on its heavy atoms can change the masses markedly.", "The remaining notes are on the crystal's structure and ground state.", "In our tests on compounds of Rh, Ir, Pd, Pt or Au with oxygen or a halogen, the gap in r²SCAN was typically 30 to 50% narrower than HSE06's, which may itself be too wide."], "caution": "Some of these results are doubtful; see the notes after them.", "values": {"electron_mass_mₑ": 0.41, "electron_density_of_states_mass_mₑ": 3.8, "effective_density_of_conduction_states_at_300_K_per_cm3": 1.9e+20, "conduction_bottom_at": "Γ", "distance_to_the_next_conduction_band_eV": 0.0, "hole_mass_mₑ": 2.5, "hole_density_of_states_mass_mₑ": 11, "effective_density_of_valence_states_at_300_K_per_cm3": 9.3e+20, "valence_top_at": "X", "distance_to_the_next_valence_band_eV": 0.0}, "structure": {"cell": {"a": 8.018}, "sites": [["Ba", "8c", 0.25, 0.25, 0.25], ["Pt", "4a", 0, 0, 0], ["Ti", "4b", 0.5, 0.5, 0.5], ["O", "24e", 0.2536, 0, 0]], "relaxed_in": "r²SCAN", "starting_structure": "a calculated one from the Alexandria database"}, "ground_state": {"method": "r²SCAN", "program": "dft", "energy_above_hull_meV_per_atom": 19, "magnetic_order": "none"}, "notes_on_the_results": {"notes": ["The conduction band comes within 0.02 eV of its bottom at X too.", "Two bands meet at the conduction bottom.", "Two bands meet at the valence top.", "The gap of these bands, 1.27 eV, is well under HSE06's with spin–orbit coupling, 2.38, so their edges may be other states than the real ones, or have other shapes."], "on_the_method": {"known_error": "These bands' gap is far from HSE06's, which our tests don't cover, and a light band's mass can then be off by a factor of two or more."}}, "run_times": {"this_property": ["r²SCAN single point with band energies, 3 runs (10 atoms, 4×4×4 k-mesh): from 7 s (bands at 22 k-points) to 17 s (bands at 133 k-points) on 4 vCPUs (AMD EPYC), summing to 31 s.", "r²SCAN single point with band energies, 4 runs (10 atoms, 4×4×4 k-mesh): from 6 s (bands at 244 k-points) to 15 s (bands at 320 k-points) on 16 vCPUs (AMD EPYC), summing to 43 s.", "BoltzTraP2, band interpolation and Boltzmann transport (10 atoms, 4 bands, 607 irreducible k-points): 19 s on 4 vCPUs (Intel Xeon).", "Together these used 15 vCPU-minutes."]}}